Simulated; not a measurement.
{"formula": "Ti2CrCo", "space_group": "Fm-3m", "property": "orbital make-up of the electronic states", "method": {"name": "r²SCAN, with Löwdin's projections of the states", "program": "our DFT code", "known_error": "In our tests on 61 crystals, our DFT code and VASP agreed within 0.05 eV on a centre and 1 point on a share nine times in ten, but another choice of orbitals often changes a share by 10 to 60% of itself, and typically moves a centre by 0.1 eV, or by 0.3 for an early metal's d and 0.7 for a metal's p."}, "notes": ["Our DFT code projects the states on free atoms' orbitals, made orthogonal by Löwdin's method, and our own script averages over energy, so counts and shares are approximate.", "A shell's centre is the mean energy of the middle 80% of its filled states, over all its element's atoms, and its marks are the means around their 10% and 90% points. Its count includes its share of the bonds, so a formally empty shell has one too.", "Energies are from the Fermi level, and states are counted down to −12 eV, or −17 for Ti 3d and Cr 3d. A shell may have gaps between its marks, so its centre is a mean and needn't be a level. Weight in a distant band can pull a mark far out, and the centre too.", "Densities of states are of both spins, and are converged to about 5%, except beside narrow peaks and in dips. Those at the Fermi level are averaged over about 0.1 eV, so beside a steep edge they take in its tail.", "The rest of the states lies in shells that aren't named, such as most elements' outer s, or in no orbital, as between the atoms. Most metals' empty p shells aren't projected on, so their neighbours' counts and shares take in part of that weight.", "The remaining notes are on the crystal's structure and ground state.", "r²SCAN puts the magnetic metals Cr, Fe and Co too low in energy beside many of their compounds, so one that has been made can seem unstable, most of all where that element is among its competing phases.", "r²SCAN can give a metal moments that are too large, or that the real one lacks, and can choose the wrong order."], "values": {"filled_shells": {"Ti 3d": {"electrons_per_atom": 2.9, "centre_eV": -1.92, "lower_mark_eV": -3.6, "upper_mark_eV": -0.3}, "Cr 3d": {"electrons_per_atom": 5.2, "centre_eV": -2.06, "lower_mark_eV": -3.5, "upper_mark_eV": -0.7}, "Co 3d": {"electrons_per_atom": 7.8, "centre_eV": -2.49, "lower_mark_eV": -3.7, "upper_mark_eV": -1.2}}, "states_at_the_fermi_level_per_eV_per_atom": 1.01, "mean_states_per_eV_per_atom_in_ranges_from_the_fermi_level": {"−1.5 to 0 eV": 0.88, "−0.3 to 0 eV": 1.04, "0 to 0.3 eV": 1.05, "0 to 1.5 eV": 1.16}, "shares_at_the_fermi_level_percent": {"Ti 3d": 46, "Cr 3d": 25, "Co 3d": 14, "the rest": 15}, "states_at_the_fermi_level_per_eV_per_atom_of_its_element": {"Ti 3d": 0.93, "Cr 3d": 1.01, "Co 3d": 0.55}}, "structure": {"cell": {"a": 6.084}, "sites": [["Ti", "8c", 0.25, 0.25, 0.25], ["Cr", "4a", 0, 0, 0], ["Co", "4b", 0.5, 0.5, 0.5]], "relaxed_in": "r²SCAN", "starting_structure": "a calculated one from the Alexandria database"}, "ground_state": {"method": "r²SCAN", "program": "our DFT code", "energy_above_hull_meV_per_atom": 99, "magnetic_order": "ferrimagnetic"}, "notes_on_the_results": {"notes": ["Within 1.5 eV of the Fermi level the density of states, per eV and atom and averaged over about 0.1 eV, is highest (2.28) at +1.40 eV. Within 1.5 eV of the Fermi level it is lowest (0.51) at −0.65 eV."]}, "run_times": {"this_property": ["Our DFT code, r²SCAN single point with density of states (16 atoms, 7×7×7 k-mesh, 12×12×12 k-mesh for the density of states, spin-polarised): 2.1 min on 16 vCPUs (Intel Xeon)."]}}